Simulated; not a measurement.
{"material": "amorphous Nb₀.₇Al₀.₃O₂.₂ on GaP", "family": "amorphous insulators on silicon, germanium and other cubic channels", "design": {"channel": "GaP", "host": "Nb", "guest": "Al", "share": 0.3, "nitrogen": 0}, "what": "one cell of amorphous Nb₀.₇Al₀.₃O₂.₂", "formula": "Al9Nb21O66", "method": "Quenched from the melt with the learned potential PET-MAD, which also gave the vibrations, and relaxed with its cell in r²SCAN (our DFT code). The gap with vibrations is from one snapshot, so its difference from the gap at rest is noisy. A gap is at Γ. It passes over one filled level for every 20 anions, and up to as many empty ones that are spread over fewer than ten atoms. The number of empty levels that are passed over is 0 in r²SCAN, 0 in HSE06, and in dielectric-dependent PBE0 0 at rest and 2 in the snapshot. So those four gaps may not all end on the same level. With no empty level passed over in each, and the same filled ones, the gaps would be 3.63, 4.71, 5.73 and 5.11 eV. Our DFT code is version 0.2.0, and VASP is version 6.6.1, in our patched build r10. PET-MAD gives forces in two ways, as the gradient of its energy and by a quicker direct prediction, which needn't agree with it. This cell was quenched with the gradient, and the glasses in the method's own check against measurements with the direct forces. The optical permittivity is from r²SCAN in VASP.", "check_against_measurements": {"summary": "This method failed its check, against internal photoemission from one group on 12 channels and photoemission from seven groups on silicon. Between channels, a change in the insulator's conduction edge over the channel's valence edge was 0.68 eV off (root mean square), where 0.5 was allowed and predicting no change gives 0.70. A change of insulator was 0.69 eV off for electrons, against 0.64, and 0.87 for holes, against 0.92. Without silica, both were about twice as far off as predicting no change. Against internal photoemission, the conduction edges of insulators other than silica lay 0.5 eV too low on silicon, on average, and 0.5 eV too high on germanium. Barriers for holes were 0.7 eV too high on average, and Al₂O₃'s and HfO₂'s on silicon 0.9 to 2.3 eV too high. Nine of the alloy channels weren't compared, SiGe among them. The channel's gap, which the barrier for electrons subtracts, is unchecked, as are the density, the permittivity and the bonds.", "properties": {}}, "caveats": ["By our own rule, a cell is partly crystallised if its cations' strongest Bragg peak is over half a perfect crystal's. Glassy ones have 0.15 to 0.4 of it, and some lie between.", "The hybrid's gaps of these glasses can miss those of real films by about 2 eV either way. Silica's is 9.9 eV against a measured 8.9 (Afanas'ev and Stesmans, 2000)."], "quench_ps": 13.8, "partly_crystallised": false, "density_g_cm3": 3.756, "optical_permittivity_zz": 3.609, "gap_ev": {"r2scan": 3.627, "hse06": 4.707, "dielectric_dependent_pbe0": 5.728, "dielectric_dependent_pbe0_with_vibrations": 5.534}, "cations": {"Al": {"anions_around": 4.556, "median_bond_angstrom": 1.792}, "Nb": {"anions_around": 5.476, "median_bond_angstrom": 1.959}}, "largest_force_left_ev_angstrom": 0.053, "structure_from_learned_potential": {"lattice_angstrom": [[11.481, 0.0, 0.0], [0.0, 11.481, 0.0], [0.0, 0.0, 11.481]], "sites_fractional": [["O", 0.2153, 0.1837, 0.1487], ["Al", 0.4166, 0.5784, 0.5719], ["O", 0.6208, 0.7058, 0.0414], ["O", 0.3459, 0.3768, 0.9285], ["Nb", 0.9572, 0.0465, 0.8016], ["O", 0.2388, 0.1862, 0.8766], ["O", 0.7504, 0.7246, 0.3062], ["Nb", 0.659, 0.1216, 0.9997], ["O", 0.7917, 0.584, 0.1495], ["O", 0.9316, 0.988, 0.1975], ["O", 0.7705, 0.3832, 0.2633], ["O", 0.4177, 0.4431, 0.4971], ["O", 0.4965, 0.8589, 0.3642], ["O", 0.4869, 0.1721, 0.9816], ["Al", 0.5789, 0.8242, 0.9502], ["Nb", 0.3095, 0.8615, 0.0335], ["O", 0.2426, 0.3028, 0.3663], ["O", 0.6104, 0.4349, 0.0853], ["Nb", 0.6904, 0.5653, 0.001], ["O", 0.7741, 0.9541, 0.3809], ["O", 0.2022, 0.4475, 0.1717], ["O", 0.5391, 0.6511, 0.6347], ["Nb", 0.7352, 0.5627, 0.3127], ["Nb", 0.1502, 0.623, 0.9236], ["Nb", 0.1243, 0.9294, 0.54], ["O", 0.3672, 0.6807, 0.4703], ["O", 0.4364, 0.3272, 0.2432], ["O", 0.8371, 0.4045, 0.9881], ["O", 0.8236, 0.497, 0.4423], ["O", 0.0384, 0.0185, 0.9778], ["O", 0.3592, 0.8259, 0.1837], ["O", 0.6181, 0.9655, 0.9921], ["Nb", 0.8926, 0.0457, 0.3411], ["Al", 0.3964, 0.058, 0.6071], ["O", 0.8408, 0.109, 0.7132], ["Nb", 0.8652, 0.4452, 0.6141], ["O", 0.744, 0.5523, 0.6548], ["O", 0.0506, 0.9819, 0.6917], ["Nb", 0.9046, 0.343, 0.3581], ["O", 0.1772, 0.777, 0.0031], ["O", 0.4294, 0.8279, 0.9305], ["O", 0.483, 0.3458, 0.7664], ["O", 0.6983, 0.8073, 0.5562], ["O", 0.8702, 0.3534, 0.7597], ["Nb", 0.9669, 0.3572, 0.921], ["O", 0.0037, 0.227, 0.2887], ["O", 0.3062, 0.5972, 0.9217], ["O", 0.8159, 0.0899, 0.0243], ["Nb", 0.4078, 0.3085, 0.4145], ["Nb", 0.6015, 0.9188, 0.4751], ["Nb", 0.6837, 0.7025, 0.6797], ["O", 0.5868, 0.5199, 0.3095], ["O", 0.0121, 0.1969, 0.8571], ["O", 0.6704, 0.7897, 0.8283], ["O", 0.348, 0.5394, 0.7016], ["Al", 0.8484, 0.7294, 0.1824], ["Nb", 0.4072, 0.2265, 0.8575], ["O", 0.4864, 0.9333, 0.5851], ["Al", 0.8278, 0.7762, 0.8811], ["O", 0.5725, 0.5452, 0.8783], ["Nb", 0.4211, 0.4866, 0.8367], ["Al", 0.9039, 0.9633, 0.0436], ["O", 0.4025, 0.1766, 0.5059], ["O", 0.8626, 0.7448, 0.7273], ["Nb", 0.3382, 0.7824, 0.3493], ["Al", 0.6828, 0.2151, 0.4782], ["O", 0.8092, 0.1913, 0.3881], ["Al", 0.7621, 0.2389, 0.7368], ["Nb", 0.1464, 0.1447, 0.9984], ["Nb", 0.5959, 0.3407, 0.2154], ["O", 0.723, 0.2946, 0.6011], ["O", 0.0555, 0.2883, 0.0512], ["O", 0.8556, 0.8135, 0.0542], ["O", 0.813, 0.6246, 0.9147], ["Nb", 0.0984, 0.5885, 0.2234], ["O", 0.6255, 0.0773, 0.4925], ["O", 0.5842, 0.2921, 0.3919], ["Nb", 0.1523, 0.3091, 0.231], ["O", 0.094, 0.7013, 0.7969], ["O", 0.949, 0.3349, 0.5145], ["O", 0.0243, 0.449, 0.2973], ["O", 0.2636, 0.0122, 0.0224], ["Al", 0.9994, 0.6981, 0.6779], ["O", 0.6401, 0.1973, 0.1523], ["O", 0.8757, 0.9237, 0.8776], ["O", 0.0625, 0.5981, 0.0669], ["O", 0.4234, 0.1125, 0.744], ["O", 0.2271, 0.8808, 0.4041], ["O", 0.2281, 0.6649, 0.2813], ["O", 0.681, 0.2044, 0.8595], ["O", 0.0693, 0.4753, 0.8787], ["O", 0.9799, 0.695, 0.2563], ["O", 0.0727, 0.7806, 0.5711], ["O", 0.2549, 0.0017, 0.5961], ["O", 0.9805, 0.5504, 0.6355], ["O", 0.0165, 0.0125, 0.4463]]}, "structure_after_r2scan": {"lattice_angstrom": [[10.949, -0.435, 0.061], [-0.435, 11.235, -0.028], [0.061, -0.028, 11.699]], "sites_fractional": [["O", 0.2263, 0.1666, 0.1685], ["Al", 0.39, 0.5724, 0.5801], ["O", 0.6414, 0.6729, 0.0498], ["O", 0.3872, 0.3509, 0.9049], ["Nb", 0.9063, 0.0944, 0.7908], ["O", 0.2639, 0.1514, 0.891], ["O", 0.7901, 0.7352, 0.2833], ["Nb", 0.6492, 0.1185, 0.0141], ["O", 0.8201, 0.5755, 0.1412], ["O", 0.8834, 0.0123, 0.18], ["O", 0.7727, 0.384, 0.2579], ["O", 0.4266, 0.4769, 0.469], ["O", 0.5258, 0.7851, 0.3936], ["O", 0.4786, 0.0899, 0.9738], ["Al", 0.6076, 0.8088, 0.9898], ["Nb", 0.3222, 0.8374, 0.0937], ["O", 0.2274, 0.3076, 0.3706], ["O", 0.6093, 0.4142, 0.0645], ["Nb", 0.7192, 0.5434, 0.9861], ["O", 0.7373, 0.9669, 0.3834], ["O", 0.2342, 0.4438, 0.1654], ["O", 0.5058, 0.6377, 0.6726], ["Nb", 0.7522, 0.5712, 0.2964], ["Nb", 0.1738, 0.5947, 0.9127], ["Nb", 0.1007, 0.9625, 0.5519], ["O", 0.3143, 0.6869, 0.5218], ["O", 0.4246, 0.3258, 0.2365], ["O", 0.8417, 0.4008, 0.9861], ["O", 0.8369, 0.5104, 0.4251], ["O", 0.0242, 0.0404, 0.9809], ["O", 0.3704, 0.8614, 0.2404], ["O", 0.6777, 0.95, 0.0346], ["Nb", 0.8791, 0.062, 0.3281], ["Al", 0.4093, 0.0709, 0.5777], ["O", 0.7713, 0.1456, 0.7264], ["Nb", 0.8534, 0.4566, 0.6098], ["O", 0.7326, 0.5772, 0.6162], ["O", 0.9962, 0.0417, 0.6649], ["Nb", 0.9062, 0.3535, 0.3593], ["O", 0.2274, 0.6901, 0.0667], ["O", 0.4523, 0.8267, 0.9971], ["O", 0.5309, 0.3301, 0.7419], ["O", 0.6617, 0.8281, 0.6031], ["O", 0.8171, 0.3967, 0.7547], ["Nb", 0.9951, 0.3687, 0.946], ["O", 0.9926, 0.2235, 0.2856], ["O", 0.3416, 0.5835, 0.8877], ["O", 0.8172, 0.1284, 0.9711], ["Nb", 0.4013, 0.3272, 0.4092], ["Nb", 0.6011, 0.9069, 0.4767], ["Nb", 0.669, 0.6945, 0.7048], ["O", 0.5926, 0.5186, 0.2816], ["O", 0.9928, 0.2386, 0.838], ["O", 0.6729, 0.784, 0.853], ["O", 0.3376, 0.4692, 0.6851], ["Al", 0.8797, 0.7302, 0.1542], ["Nb", 0.4454, 0.1963, 0.8496], ["O", 0.4208, 0.9291, 0.5035], ["Al", 0.8416, 0.7852, 0.8814], ["O", 0.615, 0.5437, 0.8457], ["Nb", 0.4459, 0.471, 0.8052], ["Al", 0.8672, 0.9836, 0.0246], ["O", 0.3904, 0.2128, 0.5177], ["O", 0.8594, 0.7441, 0.7343], ["Nb", 0.3304, 0.7965, 0.404], ["Al", 0.6609, 0.2139, 0.4794], ["O", 0.7961, 0.1977, 0.3941], ["Al", 0.6905, 0.2834, 0.7377], ["Nb", 0.1702, 0.116, 0.0172], ["Nb", 0.5914, 0.348, 0.2082], ["O", 0.707, 0.3151, 0.5848], ["O", 0.078, 0.2746, 0.0537], ["O", 0.8753, 0.8221, 0.0348], ["O", 0.8488, 0.6284, 0.9174], ["Nb", 0.1373, 0.5879, 0.2012], ["O", 0.5831, 0.0799, 0.5258], ["O", 0.5741, 0.2866, 0.3804], ["Nb", 0.1601, 0.3051, 0.2249], ["O", 0.1026, 0.7064, 0.8253], ["O", 0.9488, 0.3504, 0.5126], ["O", 0.0377, 0.4504, 0.279], ["O", 0.2344, 0.9612, 0.0508], ["Al", 0.0077, 0.7036, 0.7016], ["O", 0.6376, 0.1899, 0.1572], ["O", 0.8622, 0.9434, 0.8619], ["O", 0.0683, 0.5224, 0.036], ["O", 0.442, 0.0973, 0.7255], ["O", 0.1976, 0.8814, 0.4231], ["O", 0.2463, 0.6587, 0.3018], ["O", 0.6314, 0.225, 0.8824], ["O", 0.1046, 0.4588, 0.8384], ["O", 0.0249, 0.7024, 0.2038], ["O", 0.0743, 0.8151, 0.6141], ["O", 0.2429, 0.0366, 0.5961], ["O", 0.9857, 0.5624, 0.6399], ["O", 0.9978, 0.0095, 0.4205]]}, "run_times": ["r²SCAN and HSE06 on the channel's crystal in our DFT code (8 atoms): 15 s on 16 vCPUs (AMD EPYC).", "melt and quench of the insulator on the channel with PET-MAD, 10 runs (228 atoms): 553 to 1,357 s each on 16 vCPUs (AMD EPYC, Intel Xeon).", "r²SCAN relaxation of the stack in our DFT code, 10 runs (228 atoms): 189 to 453 s each on 16 vCPUs (AMD EPYC, Intel Xeon).", "melt, quench and vibrations of the glass with PET-MAD, on its energy's gradient, 6 runs (96 atoms): 3,819 to 3,945 s each on 4 vCPUs (AMD EPYC).", "r²SCAN relaxation of the glass in our DFT code, 6 runs (96 atoms): 129 to 460 s each on 16 vCPUs (AMD EPYC, Intel Xeon).", "levels of the glass in our DFT code, once with HSE06 and twice with dielectric-dependent PBE0, 6 runs (96 atoms): 182 to 456 s each on 16 vCPUs (AMD EPYC, Intel Xeon)."]}